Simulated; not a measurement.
{"formula": "K2UNp2Se6", "space_group": "C2/m", "property": "magnetic ground state among collinear orders", "method": {"name": "r²SCAN+rVV10", "program": "dft", "known_error": "On compounds of Ce, Yb and the actinides in our tests, it told rightly whether a magnet has a net moment or is an antiferromagnet in 29 of 41, and gave moments to 30 of 43 that have no magnetic order."}, "notes": ["The moments are spins alone, and a site's is that within a sphere whose radius is about 0.4 of its atom's shortest bond.", "A label such as Se1 counts that element's sites, in the structure's order.", "The values with spin–orbit coupling rest on a further run, with no atom moved and the spins started along c. All the others leave it out. A small change in an actinide's spin doesn't show that the coupling matters little.", "A partly filled 5f shell has several states in r²SCAN, and a calculation can end in one that is up to 0.1 eV per atom above the lowest, with another gap and another ranking of the magnetic orders.", "The moments on uranium and neptunium are the spins alone, without the orbital moment, which opposes the spin and is usually as large or larger. The real moments on uranium and neptunium, and their order, may be quite different, or they may vanish.", "The fillings of the 5f orbitals in these states weren't compared, so some of the difference between them may not be a coupling of the spins.", "r²SCAN puts the filled 5f levels of uranium and neptunium too high and the empty ones too low, so the real gap may be much wider than r²SCAN's."], "caution": "Some of these results are doubtful; see the notes after them.", "structure": {"cell": {"a": 7.375, "b": 12.7, "c": 7.994, "beta": 107.93}, "sites": [["K", "4g", 0, 0.1688, 0], ["U", "2c", 0, 0, 0.5], ["Np", "4h", 0, 0.3337, 0.5], ["Se", "4i", 0.2547, 0, 0.2943], ["Se", "8j", 0.2328, 0.163, 0.7064]], "relaxed_in": "r²SCAN+rVV10", "starting_structure": "a calculated one from the Alexandria database"}, "values": {"magnetic_order": "antiferromagnetic", "kind_of_order_is_decided_in_this_method": true, "net_moment_μB_per_formula_unit": 0.0, "site_moments_μB": {"U": [2.03, -2.03], "Np": [3.67, -3.67], "Se1": [0.03, -0.03]}, "with_spin_orbit": {"sizes_of_spin_moments_μB": {"U": 1.92, "Np": 3.51}}, "without_it_on_the_same_k_points": {"sizes_of_spin_moments_μB": {"U": 2.05, "Np": 3.66}}, "list_of_orders": [{"order": "the ground state's order (spins opposed in all of the Np–Np pairs at 4.18 Å, half of the Np–U pairs at 4.22 Å, all at 4.24 Å and half at 8.00 Å)", "energy_meV_per_magnetic_atom": -87}, {"order": "spins opposed in none of the Np–Np pairs at 4.18 Å, half of the Np–U pairs at 4.22 Å, half at 4.24 Å and half at 8.00 Å", "energy_meV_per_magnetic_atom": -85}, {"order": "spins opposed in all of the Np–Np pairs at 4.18 Å, half of the Np–U pairs at 4.22 Å, none at 4.24 Å and half at 8.00 Å", "energy_meV_per_magnetic_atom": -73}, {"order": "Np opposed to U (spins opposed in none of the Np–Np pairs at 4.18 Å, all of the Np–U pairs at 4.22 Å, all at 4.24 Å and all at 8.00 Å)", "energy_meV_per_magnetic_atom": -37}, {"order": "parallel spins", "energy_meV_per_magnetic_atom": 0}]}, "ground_state": {"method": "r²SCAN+rVV10", "program": "dft", "energy_above_hull_meV_per_atom": 11}, "notes_on_the_results": {"notes": ["By their coarse meshes of k-points, the list's energies can be several meV off.", "Spins are opposed in all of the Np–Np pairs at 4.22 Å and in 2/3 of the Np–U pairs at 4.25 Å. The spins form alternating (110) layers, 2.0 Å apart.", "This is the lowest state found from 13 collinear starts. The list's distances and energies, per U or Np atom, are from rougher runs with fewer k-points, on the structure relaxed from parallel spins. With the two compared states relaxed and with the full k-points, this state lies 93 meV per U or Np atom below parallel spins. The list leaves out further states, from −65 up. In the list, the state at 0 is a metal.", "In its magnetic order, a distortion strains the crystal by up to 0.4%, which is averaged out in the structure that is given.", "The ground state's band edges weren't searched for again with spin–orbit coupling, so its gap with that may be too wide."]}}